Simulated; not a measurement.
{"formula": "K4Ge(P2S6)2", "space_group": "C2/c", "property": "an insulator's quasiparticle gap, as photoemission measures it", "method": {"name": "G₀W₀, starting from the crystal as relaxed in r²SCAN+rVV10", "program": "dft", "settings": {"start": "r²SCAN"}, "as_run": ["G₀W₀ from r²SCAN, by the DFT code, on the structure that r²SCAN+rVV10 relaxed in the DFT code, with the screening's full dependence on frequency and without spin–orbit coupling or phonons."], "by_quantity": ["band gap, least direct gap: G₀W₀ from r²SCAN"], "in_general": "One step of many-body perturbation theory corrects a starting functional's band edges for screened exchange and correlation. Excitons, phonons and spin–orbit coupling, which usually lower absorption edges, are left out. Started from r²SCAN it averaged 0.1 eV above 24 simple solids' measured gaps, and started from HSE06 0.3, scattering by 0.2. From r²SCAN, shallow filled d levels left gaps too narrow, by 1.4 eV in CuCl and 0.5 in ZnO, probably partly because our basis is incomplete. The DFT code calculates the quasiparticle levels. Our own scripts extrapolate them in plane waves and k-points, interpolate the corrections onto the crystal's denser bands, and for heavy atoms may estimate spin–orbit coupling from its effect in r²SCAN."}, "notes": ["G₀W₀ from r²SCAN, by the DFT code, on the structure that r²SCAN+rVV10 relaxed in the DFT code, with the screening's full dependence on frequency and without spin–orbit coupling or phonons."], "caution": "Some of these results are doubtful; see the notes after them.", "structure": {"cell": {"a": 11.992, "b": 7.764, "c": 23.176, "beta": 99.81}, "sites": [["K", "8f", 0.0972, 0.0883, 0.1857], ["K", "8f", 0.1845, 0.4766, 0.545], ["Ge", "4e", 0, 0.541, 0.25], ["P", "8f", 0.0963, 0.2844, 0.8748], ["P", "8f", 0.1494, 0.437, 0.3839], ["S", "8f", 0.0409, 0.2999, 0.4199], ["S", "8f", 0.0678, 0.323, 0.6789], ["S", "8f", 0.0789, 0.2067, 0.9532], ["S", "8f", 0.1444, 0.3748, 0.2918], ["S", "8f", 0.1915, 0.1484, 0.8289], ["S", "8f", 0.1906, 0.0686, 0.5777]], "relaxed_in": "r²SCAN+rVV10", "starting_structure": "a measured one from the Crystallography Open Database"}, "values": {"band_gap_by_G₀W₀_from_r²SCAN_in_eV": 3.95, "least_direct_gap_by_G₀W₀_from_r²SCAN_in_eV": 4.0, "excess_of_the_least_direct_gap_over_the_band_gap_by_G₀W₀_from_r²SCAN_in_eV": 0.06}, "notes_on_the_results": {"notes": ["Band gap by G₀W₀: 3.95 eV, indirect, from the zone-boundary point k = (0.5, 0.5, −0.5) to Γ. The least direct gap is 4.00 eV, at Γ. Other k-points, in another valley or along a flat band, lie so near an edge in energy that whether the gap is direct is too close to tell. Taken at face value, the valence band is 0.02 eV lower at a point near k = (0.46, 0.04, −0.61) than at the zone-boundary point k = (0.5, 0.5, −0.5), and the conduction band is 0.02 eV higher at a point near k = (0, 0.33, 0) than at Γ. In r²SCAN+rVV10 the valence-band top is at a point near k = (0.38, 0, −0.61), where G₀W₀'s band is too near its own top to tell which is higher. Here k is in the reciprocal axes of the conventional cell.", "In r²SCAN without rVV10, G₀W₀'s two edge states lie 2.50 eV apart. With bare exact exchange in place of r²SCAN's exchange and correlation they would lie 9.4 eV apart, so screening takes back 5.5 eV. The quasiparticles' weights Z are 0.77 at the top and 0.79 at the bottom.", "Convergence: 9 k-points, with the screening and the empty bands cut off at 100 eV, give an unconverged 3.98 eV. Extrapolating the mesh, from 3 and 9 points, changes that by −0.01 eV. Extrapolating the basis, by runs with harder PAW files and cutoffs of up to 260 eV on a coarser mesh, and by a remainder that is fitted to higher cutoffs in small cells, changes it by −0.03 eV. An edge lies between the mesh's points, where the correction is interpolated. The numerical error is about ±0.05 eV, mostly from the basis.", "Spin–orbit coupling changes r²SCAN's gap by under 0.02 eV."], "on_the_method": {"caveats": ["An edge lies between the mesh's points, where the correction is interpolated. The numerical error is about ±0.05 eV, mostly from the basis."], "uncertainty_of_the_calculation": {"band gap": "0.05 eV"}}}, "run_times": {"this_calculation": ["G₀W₀@r²SCAN quasiparticle energies with their ground state, 3 runs (42 atoms): from 50 s (2 k-points, 2,556 bands, 100 eV screening cutoff) to 2.9 min (2 k-points, 2,740 bands, 105 eV screening cutoff) on 16 vCPUs, summing to 4.6 min.", "G₀W₀@r²SCAN quasiparticle energies with their ground state, 3 runs (42 atoms): from 78 s (9 k-points, 2,556 bands, 100 eV screening cutoff) to 19 min (2 k-points, 10,263 bands, 260 eV screening cutoff) on 60 vCPUs (AMD EPYC), summing to 26 min.", "r²SCAN+rVV10 single point with band energies (42 atoms, 12 k-points, bands at 3 k-points): 11 s on 16 vCPUs (AMD EPYC).", "r²SCAN single point, 2 runs (42 atoms): 11 s (12 k-points) and 46 s (48 k-points) on 16 vCPUs.", "r²SCAN single point with band energies, 4 runs (42 atoms, 12 k-points): from 7 s (bands at 2 k-points) to 69 s (bands at 39 k-points) on 16 vCPUs, summing to 2.2 min.", "r²SCAN+SOC single point with band energies (42 atoms, 12 k-points, with a search for the band edges over many further k-points): 49 s on 16 vCPUs (AMD EPYC).", "Together these used 28 vCPU-hours."]}}